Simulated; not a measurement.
{"formula": "HfI4", "space_group": "C2/c", "property": "point defect", "of": {"defect": "Sc on Hf's site"}, "method": {"name": "HSE06 supercell at one k-point, with the atoms held where r²SCAN+rVV10 left them after a search in PBEsol, and corrected for its size", "program": "VASP 6.6.1, with our DFT code for the band gap and the permittivities, and pydefect 0.10.1 for the correction", "known_error": "Only two deep acceptors' levels were checked, which were 0.06 and 0.13 eV deeper than measured; it binds localised holes less deeply than our study in r²SCAN, by up to 2 eV in the widest gaps."}, "notes": ["Charges from +1 to −1 were calculated, in a supercell of 60 atoms whose images lie 11.8 Å apart. There, at one mean-value k-point, away from Γ, VASP relaxed nine defect structures with PBEsol, and then, with r²SCAN+rVV10, the best at each charge that the defect held. A relaxation stops, often at its first step in the second functional, once it is predicted to gain under 4 meV more in the first or 8 meV in the second, and that gain is counted. One that runs out of steps may have up to 50 meV left. The size correction (after Kumagai and Oba) uses a static permittivity of 5.5 to 9.0 by axis.", "Where Sc has a partly filled d or f shell, its levels are less sure, since its structures and spins come from semilocal functionals, and a hybrid too can misplace such a shell.", "This Sc has no valence electron left to give once the defect's charge is −1, so at +1 the further holes are on the host's atoms. Only the nearest neighbours are listed, so longer bonds may be left out.", "The remaining notes are on the crystal's structure and ground state.", "The gap of a halide in r²SCAN+rVV10 is typically 25 to 35% too narrow, by our tests.", "With spin–orbit coupling a gap in r²SCAN+rVV10 is usually too narrow, so it needn't be nearer the real one than the gap without."], "caution": "Some of these results are doubtful; see the notes after them.", "values": {"host_band_gap_eV": 2.86, "stable_charges": [1, 0, -1], "further_charges_may_be_stable": true, "transition_levels": [{"charges": "+1/0", "above_valence_band_eV": 0.28, "below_conduction_band_eV": 2.58}, {"charges": "0/-1", "above_valence_band_eV": 0.78, "below_conduction_band_eV": 2.08}]}, "structure": {"cell": {"a": 11.801, "b": 11.813, "c": 12.918, "beta": 116.36}, "sites": [["Hf", "8f", 0.0772, 0.1385, 0.1248], ["I", "8f", 0.0535, 0.3658, 0.115], ["I", "8f", 0.0633, 0.1161, 0.6201], ["I", "8f", 0.1742, 0.1172, 0.37], ["I", "8f", 0.1898, 0.3759, 0.8645]], "relaxed_in": "r²SCAN+rVV10", "starting_structure": "a measured one from the Crystallography Open Database"}, "ground_state": {"method": "r²SCAN+rVV10", "program": "our DFT code", "energy_above_hull_meV_per_atom": 0, "magnetic_order": "none"}, "notes_on_the_results": {"notes": ["VASP then ran HSE06 on four of the defect's structures and on the perfect cell, with the atoms held. Those are the states that were stable in r²SCAN or might become so, with any other spin that lay lowest in PBEsol but that neither of the two could hold, and the hybrid hasn't tested any other charge. The valence-band top is the perfect cell's highest level, moved by r²SCAN's step from its k-point to the true top, and the gap of 2.9 eV is HSE06's by our DFT code. These values leave out spin–orbit coupling, which narrows the ground state's gap by 0.28 eV.", "As the Fermi level rises through the gap, the defect's charge goes from +1 to 0, then −1. (+1/0) lies 0.28 eV above the valence-band top and 2.58 eV below the conduction-band bottom. (0/−1) lies 0.78 eV above the valence-band top and 2.08 eV below the conduction-band bottom.", "Counting from the valence-band top, the study from r²SCAN+rVV10's energies, in the same gap, has (0/−1) at 1.19 eV. That study's energy at a charge of 0 isn't plain r²SCAN's, whose self-interaction tends to spread a carrier. The trapped hole's energy is taken from its orbital, as calculated in the same structure without that carrier.", "At a charge of −1, it has 6 I at 2.71 to 3.06 Å, where Hf had 6 I at 2.70 to 3.01 Å. At a charge of 0, with one unpaired electron and 92% of the atoms' spin on two I, it has 6 I at 2.82 to 2.89 Å, where Hf had 6 I at 2.70 to 3.01 Å, and lies 0.3 Å off the site. At a charge of +1, it has 6 I at 2.79 to 3.00 Å, where Hf had 6 I at 2.70 to 3.01 Å, and lies 0.6 Å off the site, and 2 I atoms have moved 0.7 to 0.8 Å off their sites, and two I have formed a bond of 2.77 Å.", "With self-interaction taken out, the study in r²SCAN traps a hole 1.19 eV from the valence-band top, at a charge of 0. Methods can differ by half an eV or more on such a carrier, even on one structure.", "No starting structure put a second hole into the first one's distortion, so a state with two may lie lower than any here, which would deepen its level or add one.", "In the study in r²SCAN, the last hole at a charge of +1 is bound hardly more deeply, if at all, than one that traps itself in the perfect crystal, which gains 0.23 eV with its self-interaction avoided. So it may belong or pass to the host, and that charge may not be stable. HSE06 often makes so wide a gap too narrow, by a few tenths of an eV or, in the widest, by over 2 eV, so levels may lie further from one edge or both than is given, and one just inside the true gap may be missed.", "The remaining notes are on the crystal's structure and ground state.", "The ground state's band edges weren't searched for again with spin–orbit coupling, so its gap with that may be too wide."]}, "run_times": {"this_property": ["Our DFT code, r²SCAN single point (20 atoms, 12 k-points): 16 s on 4 vCPUs (AMD EPYC).", "Our DFT code, r²SCAN single point (20 atoms, 75 k-points): 20 s on 16 vCPUs (AMD EPYC).", "Our DFT code, r²SCAN single point with band energies, 2 runs (20 atoms): 16 s (30 k-points, bands at 4 k-points) and 37 s (12 k-points, bands at 42 k-points) on 16 vCPUs.", "Our DFT code, r²SCAN single point with band energies (20 atoms, 12 k-points, bands at 5 k-points): 25 s on 4 vCPUs (AMD EPYC).", "Our DFT code, HSE06 single point with band energies (20 atoms, 12 k-points, bands at 1 k-point): 6.4 min on 32 vCPUs (Intel Xeon).", "Our DFT code, r²SCAN DFPT Γ-point phonons, permittivity and Born charges with their ground state (20 atoms, 24 k-points, further k-points of its own for the field's response): 4.4 min on 16 vCPUs (Intel Xeon).", "pydefect, finite-size charge corrections, 19 runs: 2 to 5 s each on 4 vCPUs, summing to 54 s.", "Its runs, timed or not, include those on the perfect crystal, and the semilocal search for the defect's structures."]}}